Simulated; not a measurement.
{"formula": "HfPd9Sb2", "space_group": "P4/mmm", "property": "orbital make-up of the electronic states", "method": {"name": "r²SCAN, with Löwdin's projections of the states", "program": "our DFT code", "known_error": "In our tests on 61 crystals, our DFT code and VASP agreed within 0.05 eV on a centre and 1 point on a share nine times in ten, but another choice of orbitals often changes a share by 10 to 60% of itself, and typically moves a centre by 0.1 eV, or by 0.3 for an early metal's d and 0.7 for a metal's p."}, "notes": ["Our DFT code projects the states on free atoms' orbitals, made orthogonal by Löwdin's method, and our own script averages over energy, so counts and shares are approximate.", "A shell's centre is the mean energy of the middle 80% of its filled states, over all its element's atoms, and its marks are the means around their 10% and 90% points. Its count includes its share of the bonds, so a formally empty shell has one too.", "Energies are from the Fermi level, and states are counted down to −12 eV, or −17 for Hf 5d, Sb 5s and Sb 5p. A shell may have gaps between its marks, so its centre is a mean and needn't be a level. Weight in a distant band can pull a mark far out, and the centre too.", "Densities of states are of both spins, and are converged to about 5%, except beside narrow peaks and in dips. Those at the Fermi level are averaged over about 0.1 eV, so beside a steep edge they take in its tail.", "The rest of the states lies in shells that aren't named, such as most elements' outer s, or in no orbital, as between the atoms. Most metals' empty p shells aren't projected on, so their neighbours' counts and shares take in part of that weight.", "These states are calculated without spin–orbit coupling, which would split Hf 5d and Sb 5p."], "values": {"filled_shells": {"Hf 5d": {"electrons_per_atom": 2.7, "centre_eV": -3.5, "lower_mark_eV": -5.5, "upper_mark_eV": -1.2}, "Pd 4d": {"electrons_per_atom": 9.3, "centre_eV": -3.24, "lower_mark_eV": -5.2, "upper_mark_eV": -1.4}, "Sb 5s": {"electrons_per_atom": 1.6, "centre_eV": -10.15, "lower_mark_eV": -11.7, "upper_mark_eV": -2.2}, "Sb 5p": {"electrons_per_atom": 3.1, "centre_eV": -4.87, "lower_mark_eV": -6.6, "upper_mark_eV": -1.0}}, "states_at_the_fermi_level_per_eV_per_atom": 0.53, "mean_states_per_eV_per_atom_in_ranges_from_the_fermi_level": {"−1.5 to 0 eV": 0.59, "−0.3 to 0 eV": 0.39, "0 to 0.3 eV": 0.58, "0 to 1.5 eV": 0.44}, "shares_at_the_fermi_level_percent": {"Pd 4d": 52, "Sb 5p": 31, "Hf 5d": 6, "Sb 5s": 1, "the rest": 10}, "states_at_the_fermi_level_per_eV_per_atom_of_its_element": {"Hf 5d": 0.39, "Pd 4d": 0.36, "Sb 5s": 0.037, "Sb 5p": 0.97}}, "structure": {"cell": {"a": 4.012, "c": 12.008}, "sites": [["Hf", "1a", 0, 0, 0], ["Pd", "1c", 0.5, 0.5, 0], ["Pd", "2e", 0, 0.5, 0.5], ["Pd", "2h", 0.5, 0.5, 0.3323], ["Pd", "4i", 0, 0.5, 0.1623], ["Sb", "2g", 0, 0, 0.3345]], "relaxed_in": "r²SCAN", "starting_structure": "a calculated one from the Alexandria database"}, "ground_state": {"method": "r²SCAN", "program": "our DFT code", "energy_above_hull_meV_per_atom": 46, "magnetic_order": "none"}, "notes_on_the_results": {"notes": ["Within 1.5 eV of the Fermi level the density of states, per eV and atom and averaged over about 0.1 eV, is highest (1.01) at −1.00 eV. Within 1.5 eV of the Fermi level it is lowest (0.15) at −0.45 eV."]}, "run_times": {"this_property": ["Our DFT code, r²SCAN single point with density of states (12 atoms, 243 k-points, 1,536-point k-mesh for the density of states): 23 s on 16 vCPUs (AMD EPYC)."]}}